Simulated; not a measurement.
{"formula": "La2Pt6ZnP", "space_group": "Pmmn", "property": "orbital make-up of the electronic states", "method": {"name": "r²SCAN, with Löwdin's projections of the states", "program": "our DFT code", "known_error": "In our tests on 61 crystals, our DFT code and VASP agreed within 0.05 eV on a centre and 1 point on a share nine times in ten, but another choice of orbitals often changes a share by 10 to 60% of itself, and typically moves a centre by 0.1 eV, or by 0.3 for an early metal's d and 0.7 for a metal's p."}, "notes": ["Our DFT code projects the states on free atoms' orbitals, made orthogonal by Löwdin's method, and our own script averages over energy, so counts and shares are approximate.", "A shell's centre is the mean energy of the middle 80% of its filled states, over all its element's atoms, and its marks are the means around their 10% and 90% points. Its count includes its share of the bonds, so a formally empty shell has one too.", "In our tests against measurement (in arXiv:1505.05245 and arXiv:2007.11150), r²SCAN put the d states of Zn and Cd 1.6 to 3.2 eV too high.", "Energies are from the Fermi level, and states are counted down to −12 eV, or −17 for La 5d, Zn 3d and P 3p. A shell may have gaps between its marks, so its centre is a mean and needn't be a level. Weight in a distant band can pull a mark far out, and the centre too.", "Densities of states are of both spins, and are converged to about 5%, except beside narrow peaks and in dips. Those at the Fermi level are averaged over about 0.1 eV, so beside a steep edge they take in its tail.", "The rest of the states lies in shells that aren't named, such as most elements' outer s, or in no orbital, as between the atoms. Most metals' empty p shells aren't projected on, so their neighbours' counts and shares take in part of that weight.", "The d shell of La is wide enough to take in part of the neighbours' states, so its weight in the filled states and at the Fermi level can be too high.", "The f shell of La is empty in the free atom, so its count is mixed in from other states, and its weight in the filled states and at the Fermi level depends much on the projection.", "These states are calculated without spin–orbit coupling, which would split Pt 5d."], "values": {"filled_shells": {"La 5d": {"electrons_per_atom": 2.0, "centre_eV": -3.41, "lower_mark_eV": -6.2, "upper_mark_eV": -0.6}, "La 4f": {"electrons_per_atom": 0.2, "centre_eV": -2.7, "lower_mark_eV": -5.0, "upper_mark_eV": -0.7}, "Pt 5d": {"electrons_per_atom": 9.0, "centre_eV": -3.59, "lower_mark_eV": -5.9, "upper_mark_eV": -1.9}, "Zn 3d": {"electrons_per_atom": 9.9, "centre_eV": -7.42, "lower_mark_eV": -7.8, "upper_mark_eV": -6.5}, "P 3p": {"electrons_per_atom": 3.5, "centre_eV": -5.54, "lower_mark_eV": -8.1, "upper_mark_eV": -1.2}}, "states_at_the_fermi_level_per_eV_per_atom": 0.53, "mean_states_per_eV_per_atom_in_ranges_from_the_fermi_level": {"−1.5 to 0 eV": 0.37, "−0.3 to 0 eV": 0.38, "0 to 0.3 eV": 0.45, "0 to 1.5 eV": 0.51}, "shares_at_the_fermi_level_percent": {"Pt 5d": 41, "La 5d": 20, "P 3p": 9, "La 4f": 2, "the rest": 28}, "states_at_the_fermi_level_per_eV_per_atom_of_its_element": {"La 5d": 0.52, "La 4f": 0.057, "Pt 5d": 0.36, "Zn 3d": 0.023, "P 3p": 0.5}}, "structure": {"origin_choice": 2, "cell": {"a": 5.554, "b": 8.685, "c": 8.177}, "sites": [["La", "4e", 0.25, 0.5137, 0.2242], ["Pt", "4e", 0.25, 0.5025, 0.6122], ["Pt", "4f", 0.0021, 0.25, 0.0374], ["Pt", "4f", 0.0035, 0.25, 0.5114], ["Zn", "2a", 0.25, 0.25, 0.7804], ["P", "2b", 0.25, 0.75, 0.7334]], "relaxed_in": "r²SCAN", "starting_structure": "a calculated one from the Alexandria database"}, "ground_state": {"method": "r²SCAN", "program": "our DFT code", "energy_above_hull_meV_per_atom": 68, "magnetic_order": "none"}, "notes_on_the_results": {"notes": ["Within 1.5 eV of the Fermi level the density of states, per eV and atom and averaged over about 0.1 eV, is highest (0.87) at the upper end of that range. Within 1.5 eV of the Fermi level it is lowest (0.24) at −0.30 eV."]}, "run_times": {"this_property": ["Our DFT code, r²SCAN single point with density of states (20 atoms, 140 k-points, 768-point k-mesh for the density of states): 3.7 min on 16 vCPUs (Intel Xeon)."]}}